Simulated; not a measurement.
{"formula": "La5Si3O", "space_group": "I4/mcm", "property": "phonon spectrum", "method": {"name": "harmonic phonons by finite displacements in r²SCAN", "program": "Our DFT code for the forces and phonopy 4.13 for the interpolation, with our own scripts for the force constants and sums", "known_error": "In our tests of r²SCAN, 11 of 136 crystals with a measured structure had an imaginary mode, and in 7 crystals whose lowest mode was at 20i to 73i cm⁻¹, VASP's lay within 9 cm⁻¹ of it."}, "notes": ["The force constants are from frozen waves at 4 distinct wavevectors, on a superlattice that is at least 16 Å across.", "The electrons are smeared by 0.15 eV, which weakens any anomaly that comes from the Fermi surface.", "The zone's boundary is listed only where a wave doubles the cell.", "The k-points can move a metal's low modes far: in our tests a denser mesh raised one by half in one metal, and made a large imaginary one real in another.", "The spectrum is that of this magnetic state, and weak moments that the real metal lacks could hide an instability.", "The dispersion's lines are in the reciprocal axes of the conventional cell, and run from Γ up to the wave that doubles the primitive cell. A point with * is interpolated, which is least sure for the lowest branches, and can make a real mode imaginary.", "A negative frequency is an imaginary one.", "Wavevectors q are in the reciprocal axes of the conventional cell."], "caution": "Some of these results are doubtful; see the notes after them.", "structure": {"cell": {"a": 8.116, "c": 14.296}, "sites": [["La", "4c", 0, 0, 0], ["La", "16l", 0.1638, 0.6638, 0.1478], ["Si", "4a", 0, 0, 0.25], ["Si", "8h", 0.3824, 0.8824, 0], ["O", "4b", 0, 0.5, 0.25]], "relaxed_in": "r²SCAN", "starting_structure": "a calculated one from the Alexandria database"}, "values": {"has_imaginary_modes": true, "most_imaginary_frequency_cm-1": -48, "most_imaginary_at": "Γ", "highest_frequency_cm-1": 344, "optical_frequencies_at_gamma_cm-1": [-48, 32, 68, 68, 69, 73, 77, 77, 78, 79, 79, 82, 85, 85, 86, 86, 93, 106, 106, 110, 110, 115, 120, 120, 124, 147, 148, 153, 168, 168, 169, 171, 181, 181, 183, 183, 201, 216, 220, 220, 223, 227, 229, 229, 237, 279, 279, 286, 286, 336, 344], "frequencies_at_zone_boundary_cm-1": {"q = (1/2, 1/2, 0)": [-41, -13, 51, 58, 59, 62, 65, 67, 68, 71, 74, 75, 80, 83, 86, 88, 90, 92, 97, 98, 100, 100, 105, 105, 105, 112, 113, 114, 143, 145, 155, 158, 167, 172, 174, 174, 180, 181, 186, 200, 219, 222, 223, 227, 229, 230, 236, 238, 260, 271, 283, 285, 334, 338], "q = (0, 0, 1)": [-41, -22, 46, 46, 59, 59, 67, 67, 75, 80, 83, 83, 83, 86, 91, 92, 92, 95, 95, 95, 98, 102, 102, 105, 105, 108, 108, 121, 136, 143, 150, 162, 163, 171, 171, 176, 176, 178, 178, 207, 208, 220, 220, 228, 238, 238, 240, 242, 275, 275, 282, 282, 319, 340], "q = (1/2, 0, 1/2)": [-31, -31, 46, 46, 50, 50, 66, 66, 72, 72, 79, 79, 81, 81, 87, 87, 93, 93, 96, 96, 98, 98, 103, 103, 114, 114, 115, 115, 145, 145, 158, 158, 171, 171, 174, 174, 181, 181, 186, 186, 221, 221, 223, 223, 232, 232, 238, 238, 274, 274, 280, 280, 337, 337]}, "dispersion_cm-1": {"(ζ, 0, 0)": {"ζ = 0": [-48, 0, 0, 0, 32, 68, 68, 69, 73, 77, 77, 78, 79, 79, 82, 85, 85, 86, 86, 93, 106, 106, 110, 110, 115, 120, 120, 124, 147, 148, 153, 168, 168, 169, 171, 181, 181, 183, 183, 201, 216, 220, 220, 223, 227, 229, 229, 237, 279, 279, 286, 286, 336, 344], "ζ = 1/2*": [-39, -17, 35, 52, 54, 59, 63, 66, 69, 70, 72, 77, 81, 81, 86, 93, 94, 95, 97, 98, 99, 100, 102, 102, 110, 110, 118, 119, 144, 145, 158, 158, 170, 171, 174, 178, 178, 183, 184, 189, 215, 221, 222, 229, 232, 233, 235, 239, 274, 275, 277, 281, 332, 341], "ζ = 1": [-41, -22, 46, 46, 59, 59, 67, 67, 75, 80, 83, 83, 83, 86, 91, 92, 92, 95, 95, 95, 98, 102, 102, 105, 105, 108, 108, 121, 136, 143, 150, 162, 163, 171, 171, 176, 176, 178, 178, 207, 208, 220, 220, 228, 238, 238, 240, 242, 275, 275, 282, 282, 319, 340]}, "(ζ, ζ, 0)": {"ζ = 0": [-48, 0, 0, 0, 32, 68, 68, 69, 73, 77, 77, 78, 79, 79, 82, 85, 85, 86, 86, 93, 106, 106, 110, 110, 115, 120, 120, 124, 147, 148, 153, 168, 168, 169, 171, 181, 181, 183, 183, 201, 216, 220, 220, 223, 227, 229, 229, 237, 279, 279, 286, 286, 336, 344], "ζ = 1/4*": [-44, 17, 34, 40, 42, 59, 68, 70, 70, 71, 73, 75, 76, 81, 88, 89, 90, 90, 94, 95, 100, 101, 105, 114, 114, 114, 114, 119, 145, 146, 155, 163, 165, 172, 175, 181, 182, 183, 185, 190, 219, 221, 223, 226, 228, 229, 234, 235, 274, 275, 282, 285, 336, 342], "ζ = 1/2": [-41, -13, 51, 58, 59, 62, 65, 67, 68, 71, 74, 75, 80, 83, 86, 88, 90, 92, 97, 98, 100, 100, 105, 105, 105, 112, 113, 114, 143, 145, 155, 158, 167, 172, 174, 174, 180, 181, 186, 200, 219, 222, 223, 227, 229, 230, 236, 238, 260, 271, 283, 285, 334, 338]}, "(0, 0, ζ)": {"ζ = 0": [-48, 0, 0, 0, 32, 68, 68, 69, 73, 77, 77, 78, 79, 79, 82, 85, 85, 86, 86, 93, 106, 106, 110, 110, 115, 120, 120, 124, 147, 148, 153, 168, 168, 169, 171, 181, 181, 183, 183, 201, 216, 220, 220, 223, 227, 229, 229, 237, 279, 279, 286, 286, 336, 344], "ζ = 1/2*": [-45, 10, 29, 29, 51, 66, 66, 73, 73, 74, 77, 80, 81, 81, 82, 86, 86, 92, 94, 94, 99, 108, 108, 108, 108, 116, 116, 123, 142, 144, 153, 165, 166, 169, 169, 179, 179, 181, 181, 203, 213, 220, 220, 227, 232, 234, 234, 238, 277, 277, 284, 284, 332, 338], "ζ = 1": [-41, -22, 46, 46, 59, 59, 67, 67, 75, 80, 83, 83, 83, 86, 91, 92, 92, 95, 95, 95, 98, 102, 102, 105, 105, 108, 108, 121, 136, 143, 150, 162, 163, 171, 171, 176, 176, 178, 178, 207, 208, 220, 220, 228, 238, 238, 240, 242, 275, 275, 282, 282, 319, 340]}}, "density_of_states": {"bin_width_cm-1": 20, "percent_of_modes": [0, 1, 5, 13, 16, 12, 1, 6, 9, 7, 2, 13, 0, 4, 3, 0, 3, 0], "percent_imaginary": 3.3}, "mean_frequency_cm-1": null, "zero_point_energy_meV_per_atom": null, "vibrational_entropy_J_per_K_mol_atoms": null, "isochoric_heat_capacity_J_per_K_mol_atoms": null}, "ground_state": {"method": "r²SCAN", "program": "our DFT code", "energy_above_hull_meV_per_atom": 18, "magnetic_order": "ferromagnetic"}, "notes_on_the_results": {"notes": ["Those differ slightly, which adds to the error of any difference between the runs, and can by itself fail a check.", "The imaginary modes weren't calculated again with more k-points, although too few can make one where the bands are steep.", "There are imaginary modes at 4 of the 4 wavevectors that were calculated. The lowest calculated mode is 48i cm⁻¹ at Γ. It has 100% of its kinetic energy on La, and moves the atoms mostly along c. La moves furthest. So in r²SCAN the crystal would distort at 0 K, but that functional can invent such a mode in a magnetic metal. In our test it gave a stable ferromagnet (hcp Co) a mode of about 250i cm⁻¹ in two codes, where PBEsol has a real one at 266 cm⁻¹.", "The sums over the modes don't count as values, since they need every mode to be real. With every imaginary mode, which is 3.3% of all, taken as a real one of the same size, the sums over the zone give a mean frequency of 146 cm⁻¹, a zero-point energy of 27.2 meV per atom, and at 298 K an entropy of 38.5 and a heat capacity of 23.7 J/(K·mol of atoms). The lowest gap in the spectrum runs from 124 to 136 cm⁻¹.", "The forces are those of its calculated ferromagnetic order at 0 K.", "The remaining notes are on the crystal's structure and ground state.", "DFT often gives a metal weak moments that the real one lacks, so this one's may not be real."]}, "run_times": {"this_property": ["Our DFT code, r²SCAN single point, 13 runs (18 atoms, 6×6×6 k-mesh, spin-polarised): 30 s to 9.5 min each on 16 vCPUs, summing to 74 min.", "Our DFT code, r²SCAN single point, 29 runs (36 atoms, 108 k-points, spin-polarised): 8.5 to 34 min each on 16 vCPUs, summing to 7.3 h.", "phonopy, phonon spectrum and thermal properties from given force constants (18 atoms): 3 s on 4 vCPUs (AMD EPYC).", "phonopy, phonon density of states from given force constants (18 atoms): 3 s on 4 vCPUs (AMD EPYC).", "phonopy, phonon dispersion from given force constants (18 atoms): 2 s on 4 vCPUs (Intel Xeon).", "Together these used 137 vCPU-hours."]}}